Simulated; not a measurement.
{"formula": "Fr2CoF5", "space_group": "Pmmm", "property": "band gap", "method": {"name": "HSE06, without phonons or spin–orbit coupling, but for the values that name the coupling", "program": "dft", "known_error": "In our tests on 44 magnetic insulators of 3d metals, HSE06 missed the measured gap, mostly an edge of absorption, by 0.7 eV on average, and was usually too wide."}, "notes": ["Whether the gap is direct is judged in the zone of the magnetic cell, which is twice as large as the crystal's primitive cell and folds its bands.", "Excitations within a partly filled d shell can absorb light far below this gap.", "That is with the moments along c, and is only an estimate, since a magnet's band edges may be other states in the two methods.", "The remaining notes are on the crystal's structure and ground state.", "Nearly all the compounds of Fr from which the hull is built are copies of like elements' compounds, so a missing competing phase is likelier than usual.", "r²SCAN+U can choose the wrong magnetic order, or give one to a crystal that really has none.", "With a U, an order of the d orbitals can distort a crystal far more than it really does."], "structure": {"cell": {"a": 4.061, "b": 6.653, "c": 6.749}, "sites": [["Fr", "1a", 0, 0, 0], ["Fr", "1g", 0, 0.5, 0.5], ["Co", "1d", 0.5, 0, 0.5], ["F", "1c", 0, 0, 0.5], ["F", "4v", 0.5, 0.198, 0.2989]], "relaxed_in": "r²SCAN+U (U = 2.3 eV on Co)", "starting_structure": "a guess, made by putting other elements into another crystal's structure, with its cell estimated from like compounds, by learned potentials and a fit to DFT's volumes"}, "values": {"band_gap_eV": 4.07, "gap_type": "indirect", "least_direct_gap_eV": 4.11, "band_gap_with_spin_orbit_eV": 4.05, "sizes_of_the_largest_moments_within_atomic_spheres_μB": {"Co": 3.18, "F": 0.12}}, "ground_state": {"method": "r²SCAN+U", "program": "dft", "energy_above_hull_meV_per_atom": 0, "band_gap_eV": 2.4, "band_gap_with_spin_orbit_eV": 2.38, "magnetic_order": "antiferromagnetic"}, "notes_on_the_results": {"notes": ["The gap with spin–orbit coupling is HSE06's, less the 0.02 eV that the coupling takes from the gap in r²SCAN+U on this structure.", "The remaining notes are on the crystal's structure and ground state.", "The crystal's structure is within 0.1 Å of space group P4/mmm.", "The crystal's relaxation began in space group P4/mmm with 8 atoms in the primitive cell, and didn't keep that symmetry."]}, "run_times": {"this_property": ["HSE06 single point with band energies (16 atoms, 16 k-points, bands at 2 k-points, spin-polarised): 27 s on 32 vCPUs (Intel Xeon)."]}}